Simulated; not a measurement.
{"formula": "Cs2(SeH)I", "space_group": "P2_1/m", "property": "band gap", "method": {"name": "HSE06, without phonons or spin–orbit coupling, but for the values that name the coupling", "program": "dft", "known_error": "In our tests on crystals other than halides to which it gave 4 to 6 eV, HSE06 missed 14 measured band gaps by 0.4 eV on average, nearly always too narrow, and 28 edges of absorption by as much, either way."}, "notes": ["The change that spin–orbit coupling makes to the gap is from HSE06 made self-consistent with it."], "caution": "The crystal's structure or ground state is in some doubt; see the notes after the results.", "structure": {"cell": {"a": 7.754, "b": 6.461, "c": 8.466, "beta": 123.15}, "sites": [["Cs", "2e", 0.2484, 0.25, 0.3609], ["Cs", "2e", 0.2505, 0.25, 0.8847], ["H", "2e", 0.7455, 0.25, 0.7125], ["Se", "2e", 0.7406, 0.25, 0.8843], ["I", "2e", 0.7594, 0.25, 0.3762]], "relaxed_in": "r²SCAN+rVV10", "starting_structure": "a calculated one from the Alexandria database"}, "values": {"band_gap_eV": 4.09, "gap_type": "direct", "valence_top_at": "Γ", "conduction_bottom_at": "Γ", "least_direct_gap_eV": 4.09, "band_gap_with_spin_orbit_eV": 3.98, "least_direct_gap_with_spin_orbit_eV": 3.98}, "ground_state": {"method": "r²SCAN+rVV10", "program": "dft", "energy_above_hull_meV_per_atom": 10, "band_gap_eV": 3.47, "band_gap_with_spin_orbit_eV": 3.38, "magnetic_order": "none"}, "notes_on_the_results": {"notes": ["The remaining notes are on the crystal's structure and ground state.", "The crystal's relaxation moved far from the starting structure."]}, "run_times": {"this_property": ["HSE06 single point with band energies (10 atoms, 20 k-points, bands at 6 k-points): 11 s on 16 vCPUs (Intel Xeon).", "HSE06 single point (10 atoms, 18 k-points): 11 s on 16 vCPUs (Intel Xeon).", "HSE06+SOC single point (10 atoms, 18 k-points): 59 s on 16 vCPUs (Intel Xeon).", "Together these used 22 vCPU-minutes."]}}